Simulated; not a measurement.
{"formula": "Cs2NaCrO4", "space_group": "P2_1", "property": "effective masses", "method": {"name": "r²SCAN+U without spin–orbit coupling or phonons, as the bare bands' conductivity masses, averaged over each edge's carriers at 300 K", "program": "The DFT code and BoltzTraP2 26.3.1"}, "notes": ["A carrier's mass is the harmonic mean over directions.", "The distance to the next band is the least at one k-point, among the states within 0.1 eV of the edge.", "A density-of-states mass is that of one band with both spins which would hold as many carriers.", "The moments are held in their order, which a real crystal may have lost at 300 K. Another order, even of nearly the same energy, can halve or double a heavy mass.", "These masses can depend strongly on the U, and with the same U two codes differed by a quarter in one of our tests. Real carriers in such a crystal may hop as small polarons, which are left out.", "Coordinates of k are in the reciprocal axes of the conventional cell.", "The remaining notes are on the crystal's structure and ground state.", "r²SCAN+U can choose the wrong magnetic order, or give one to a crystal that really has none.", "With a U, an order of the d orbitals can distort a crystal far more than it really does."], "caution": "Some of these results are doubtful; see the notes after them.", "structure": {"cell": {"a": 6.042, "b": 6.143, "c": 8.282, "beta": 92.99}, "sites": [["Cs", "2a", 0.1505, 0, 0.1817], ["Cs", "2a", 0.3012, 0.5034, 0.5119], ["Na", "2a", 0.3728, 0.5015, 0.0267], ["Cr", "2a", 0.2054, 0.003, 0.7586], ["O", "2a", 0.0578, 0.4974, 0.1759], ["O", "2a", 0.1985, 0.012, 0.5539], ["O", "2a", 0.3418, 0.7797, 0.8361], ["O", "2a", 0.3481, 0.227, 0.8296]], "relaxed_in": "r²SCAN+U (U = 1 eV on Cr)", "starting_structure": "a guess, made by putting other elements into another crystal's structure, and relaxing or resizing it with learned potentials"}, "values": {"electron_mass_mₑ": 15, "electron_masses_by_direction_mₑ": {"along b": 13, "at 3° from the normal to the bc plane": 14, "at 3° from c": 22}, "electron_density_of_states_mass_mₑ": 9.4, "effective_density_of_conduction_states_at_300_K_per_cm3": 7.2e+20, "conduction_bottom_at": "near k = (0.5, 0.33, 0)", "distance_to_the_next_conduction_band_of_its_spin_eV": 0.0, "distance_to_the_conduction_bottom_of_the_other_spin_eV": 0.82, "hole_mass_mₑ": 16, "hole_masses_by_direction_mₑ": {"at 16° from the normal to the bc plane": 9.5, "at 16° from c": 17, "along b": 40}, "hole_density_of_states_mass_mₑ": 7.7, "effective_density_of_valence_states_at_300_K_per_cm3": 5.3e+20, "valence_top_at": "zone-boundary point k = (0, 0, 0.5)", "distance_to_the_next_valence_band_of_its_spin_eV": 0.0, "distance_to_the_valence_top_of_the_other_spin_eV": 2.4}, "ground_state": {"method": "r²SCAN+U", "program": "dft", "energy_above_hull_meV_per_atom": 0, "magnetic_order": "ferromagnetic", "kind_of_order_is_decided_in_this_method": false}, "notes_on_the_results": {"notes": ["The gap of these bands, 0.65 eV, is well under HSE06's, 2.41, but HSE06 can overstate the gaps of such compounds, so either may be the nearer.", "The remaining notes are on the crystal's structure and ground state.", "The crystal's relaxation began in space group P2_1/m with 16 atoms in the primitive cell, and didn't keep that symmetry.", "The magnetic order is undecided, since the lowest states are too close to rank with confidence.", "In our tests on oxides of tetravalent or pentavalent Cr, so narrow a gap in r²SCAN with a U was typically a quarter of HSE06's. So it may be several times too narrow, though the only one that we could set against measurement was too wide."], "on_the_method": {"known_error": "We have no test on magnets or on bands as narrow as its electrons' and holes', whose masses depend strongly on the functional and the U, and whose real carriers often hop as small polarons."}}, "run_times": {"this_property": ["r²SCAN+U single point with band energies, 5 runs (16 atoms, 140 k-points, spin-polarised): from 14 s (bands at 1 k-point) to 2.6 min (bands at 320 k-points) on 16 vCPUs, summing to 6.7 min.", "BoltzTraP2, band interpolation and Boltzmann transport (16 atoms, 4 bands, 278 irreducible k-points): 3 s on 4 vCPUs (AMD EPYC).", "Together these used 1.8 vCPU-hours."]}}